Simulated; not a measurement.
{"formula": "C2H3N3O4SZn", "space_group": "P-1", "property": "effective masses", "method": {"name": "r²SCAN+rVV10 without spin–orbit coupling or phonons, as the bare bands' conductivity masses, averaged over each edge's carriers at 300 K", "program": "The DFT code and BoltzTraP2 26.3.1"}, "notes": ["A carrier's mass is the harmonic mean over directions.", "The distance to the next band is the least at one k-point, among the states within 0.1 eV of the edge.", "A density-of-states mass gives the effective density of states at 300 K, and can lie under the conductivity mass where a band isn't parabolic.", "Values are capped at 50 mₑ. A heavier mass is only rough, and the interpolation's noise can make it far too light.", "Coordinates of k are in the reciprocal axes of the conventional cell.", "The remaining notes are on the crystal's structure and ground state.", "The gap in r²SCAN+rVV10 is typically 20 to 30% too narrow, by our tests."], "caution": "Some of these results are doubtful; see the notes after them.", "structure": {"cell": {"a": 5.117, "b": 7.605, "c": 15.097, "alpha": 87.75, "beta": 88.03, "gamma": 84.09}, "sites": [["Zn", "1a", 0, 0, 0], ["Zn", "1g", 0, 0.5, 0.5], ["Zn", "2i", 0.3156, 0.391, 0.2681], ["C", "2i", -0.0021, 0.8952, 0.6907], ["C", "2i", 0.0754, 0.4846, 0.8633], ["C", "2i", 0.1935, 0.8459, 0.5647], ["C", "2i", 0.2031, 0.7046, 0.1401], ["O", "2i", 0.1912, 0.1156, 0.1026], ["O", "2i", 0.2174, 0.6142, 0.3973], ["O", "2i", 0.3466, 0.355, 0.5468], ["O", "2i", 0.3459, 0.9825, 0.9211], ["O", "2i", 0.3958, 0.4956, 0.6863], ["O", "2i", 0.4829, 0.7965, 0.8004], ["O", "2i", 0.4899, 0.8208, 0.3264], ["O", "2i", 0.5092, 0.6732, 0.9503], ["N", "2i", 0.0311, 0.7242, 0.5779], ["N", "2i", 0.0516, 0.7571, 0.0735], ["N", "2i", 0.0942, 0.2434, 0.3419], ["N", "2i", 0.1238, 0.3642, 0.9277], ["N", "2i", 0.1303, 0.5549, 0.1812], ["N", "2i", 0.1776, 0.9545, 0.6337], ["H", "2i", 0.0597, 0.0505, 0.2457], ["H", "2i", 0.1854, 0.5968, 0.8506], ["H", "2i", 0.2727, 0.3539, 0.9746], ["H", "2i", 0.2989, 0.0541, 0.6459], ["H", "2i", 0.3252, 0.8557, 0.5081], ["H", "2i", 0.3644, 0.7741, 0.1595], ["S", "2i", 0.4639, 0.1661, 0.1054], ["S", "2i", 0.4932, 0.6482, 0.3739]], "relaxed_in": "r²SCAN+rVV10", "starting_structure": "a measured one from the Crystallography Open Database"}, "values": {"electron_mass_mₑ": 16, "electron_masses_by_direction_mₑ": {"at 21° from a": 7.9, "at 11° from [1−10]": 22, "at 7° from the normal to the ab plane": "over 50"}, "electron_density_of_states_mass_mₑ": 10, "effective_density_of_conduction_states_at_300_K_per_cm3": 8.3e+20, "conduction_bottom_at": "zone-boundary point k = (0.5, 0.5, 0.5)", "distance_to_the_next_conduction_band_eV": 0.01, "hole_mass_mₑ": 18, "hole_masses_by_direction_mₑ": {"along a": 7.2, "at 3° from the normal to the ac plane": 45, "normal to the ab plane": "over 50"}, "hole_density_of_states_mass_mₑ": 8.6, "effective_density_of_valence_states_at_300_K_per_cm3": 6.3e+20, "valence_top_at": "zone-boundary point k = (0.5, 0.5, 0.5)", "distance_to_the_next_valence_band_eV": 0.01}, "ground_state": {"method": "r²SCAN+rVV10", "program": "dft", "energy_above_hull_meV_per_atom": 162, "magnetic_order": "none"}, "notes_on_the_results": {"notes": ["Electrons, whose edge lies at the zone-boundary point k = (0.5, 0.5, 0.5): 7.89 mₑ at 21° from a, 22.1 at 11° from [1−10] and 67 at 7° from the normal to the ab plane, with a harmonic mean of 16.0. Their density-of-states mass, with all bands and valleys, is 10.3 mₑ. At the edge's own wavevector, the next band lies 0.08 eV higher. Among the states within 0.1 eV of the edge, that vertical distance falls to about 0.01 eV.", "Holes, whose edge lies at the zone-boundary point k = (0.5, 0.5, 0.5): 7.16 mₑ along a, 45.2 at 3° from the normal to the ac plane and 1000 normal to the ab plane, with a harmonic mean of 18.4. Their density-of-states mass, with all bands and valleys, is 8.61 mₑ. At the edge's own wavevector, the next band lies 0.16 eV lower. Among the states within 0.1 eV of the edge, that vertical distance falls to about 0.01 eV."], "on_the_method": {"known_error": "We have no test on bands as narrow as its electrons' and holes', whose masses depend strongly on the functional, and whose real carriers often hop as small polarons."}}, "run_times": {"this_property": ["r²SCAN+rVV10 single point with band energies, 4 runs (56 atoms, 18 k-points): from 20 s (bands at 50 k-points) to 2.1 min (bands at 320 k-points) on 16 vCPUs (AMD EPYC), summing to 5.2 min.", "BoltzTraP2, band interpolation and Boltzmann transport (56 atoms, 17 bands, 285 irreducible k-points): 5 s on 4 vCPUs (Intel Xeon).", "Together these used 84 vCPU-minutes."]}}